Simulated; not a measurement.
{"formula": "FeCr2O4", "space_group": "Fd-3m", "property": "relaxed structure and ground state", "method": {"name": "RPBE", "program": "dft", "in_general": "The crystal is relaxed with density functional theory in a plane-wave PAW code, using RPBE, a GGA functional, with spin. DFT starts from a learned potential's guess (PET-MAD or PET-OMat) where that lies near the starting structure, and from the starting structure too where the guess goes far. A few collinear magnetic orders are tried wherever a moment survives, and the relaxation keeps the starting symmetry unless such an order lowers it. All this is at 0 K, for perfectly ordered crystals, without zero-point energy, spin–orbit coupling, a Hubbard U or long-range dispersion forces.", "caveats": ["The ground state's runs didn't search the filling of the open d or f shell, so a state of lower energy, perhaps with a gap, may have been missed."]}, "caution": "Some of these results are doubtful; see the notes after them.", "values": {"volume_Å3_per_atom": 10.88, "density_g_per_cm3": 4.88, "formation_energy_eV_per_atom": -1.59, "band_gap_eV": 0.0, "magnetic_order": "ferrimagnetic", "net_spin_moment_μB_per_formula_unit": 2.0, "largest_atomic_spin_moment_μB": 3.17}, "structure": {"origin_choice": 2, "cell": {"a": 8.477}, "sites": [["Fe", "8a", 0.125, 0.125, 0.125], ["Cr", "16d", 0.5, 0.5, 0.5], ["O", "32e", 0.2615, 0.2615, 0.2615]], "relaxed_in": "RPBE", "starting_structure": "a measured one from the Crystallography Open Database", "before_relaxation": {"space_group": "Fd-3m", "origin_choice": 2, "cell": {"a": 8.376}, "sites": [["Fe", "8a", 0.125, 0.125, 0.125], ["Cr", "16d", 0.5, 0.5, 0.5], ["O", "32e", 0.2627, 0.2627, 0.2627]]}}, "measured": ["Measured at an unlisted temperature: a = 8.376 Å (Lenaz et al., Physics and Chemistry of Minerals, 2004; COD 9007325). The relaxed volume is 3.7% larger. In the measured cell, the relaxed fractional coordinates put every atom within 0.02 Å of its measured place."], "notes_on_the_results": {"notes": ["Relaxed FeCr₂O₄: space group Fd-3m, 14 atoms in the primitive cell, 10.88 Å³ per atom, 4.88 g/cm³", "Neighbours: Fe has 4 O at 2.00 Å [FeO₄ tetrahedron]. Cr has 6 O at 2.03 Å [CrO₆ octahedron, angles 84 to 96°]. O has 1 Fe at 2.00 Å and 3 Cr at 2.03 Å. The shortest Cr–Cr distance is 3.00 Å, Fe–Cr 3.51 Å and Fe–Fe 3.67 Å.", "Formation energy: −1.590 eV per atom, from ferromagnetic bcc Fe (space group Im-3m), antiferromagnetic bcc Cr (space group Im-3m) and O₂ molecules.", "Magnetism: undecided, since the lowest states are too close to rank with confidence. One has a net moment of 1.0 μB per formula unit, and the results here are for another, which is ferrimagnetic, with a net moment of 2.00 μB per formula unit (μ₀M = 0.306 T). Spins are parallel out to 3.00 Å, and opposed in all of the Cr–Fe pairs at 3.51 Å and in none of the Fe–Fe pairs at 3.67 Å. The moments within atomic spheres, whose radii are about 0.4 of each atom's shortest bond and so grow with it, are Fe −3.17, Cr 2.44, O −0.07 μB.", "This is the lowest state found from 19 collinear starts. On the structure relaxed from parallel spins, rougher runs with fewer k-points give the states these energies in meV per Fe or Cr atom, by the share of pairs that are opposed: this order (none of Cr–Cr at 3.01 Å, all of Cr–Fe at 3.53 Å and none of Fe–Fe at 3.69 Å), −103; half of Cr–Cr at 3.01 Å, 3/4 of Cr–Fe at 3.53 Å and none of Fe–Fe at 3.69 Å, −96; 2/3 of Cr–Cr at 3.01 Å, half of Cr–Fe at 3.53 Å and half of Fe–Fe at 3.69 Å, −81; parallel, 0. With each relaxed and with the full k-points, this state lies 106 meV per Fe or Cr atom below parallel spins. The list leaves out further states, from −76 up.", "The Fe ions lie on a symmetry axis with their d level partly filled. Uniform strains that split it led to no clearly lower state, but no run started from a Jahn–Teller distortion that alternates from ion to ion. So RPBE could have missed a gap that needs such a distortion, or an order of the orbitals or charges.", "Band gap (RPBE): none, so it is a metal. The density of states at the Fermi level, averaged over about 0.1 eV, is 0.84 per eV per atom. Its spin polarisation is 100%, in favour of the majority spin. It is a half-metal: the minority spin has a gap of 2.02 eV, with the Fermi level 1.60 eV above the gap's lower edge."]}, "run_times": {"this_calculation": ["RPBE single point, 23 runs: from 4 s (14 atoms, 5×5×5 k-mesh, light settings) to 75 s (28 atoms, 64 k-points, spin-polarised, light settings) on 4 vCPUs (Intel Xeon), summing to 8.3 min.", "RPBE single point, 2 runs (spin-polarised): 21 s (14 atoms, 676 k-points) and 56 s (28 atoms, 64 k-points, light settings) on 16 vCPUs.", "RPBE relaxation, 3 runs (spin-polarised): from 9 s (14 atoms, 7×7×7 k-mesh, 5 steps) to 4.7 min (28 atoms, 108 k-points, 7 steps) on 16 vCPUs (AMD EPYC), summing to 5.5 min.", "RPBE relaxation (14 atoms, 6×6×6 k-mesh, spin-polarised, 5 steps): 32 s on 4 vCPUs (AMD EPYC).", "RPBE single point with band energies (14 atoms, 9×9×9 k-mesh, bands at 68 k-points, spin-polarised): 9 s on 16 vCPUs (AMD EPYC).", "RPBE single point with band energies (14 atoms, 9×9×9 k-mesh, bands at 2 k-points, spin-polarised): 35 s on 4 vCPUs (Intel Xeon).", "Together these used 2.5 vCPU-hours."]}}